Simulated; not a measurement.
{"formula": "La3RhAg", "space_group": "Pnma", "property": "relaxed structure and formation energy", "method": {"name": "r²SCAN", "program": "dft", "known_error": "On alloys and other crystals with few anions or none in our tests, it missed measured formation enthalpies by 0.05 eV per atom and volumes by 1.5% on average. Its competing phases and elements may have used any of our builds. Put on one zero, their energies agreed within 0.13 meV per atom in nine of ten, but about one magnetic run in fifty ended in another state."}, "notes": ["A learned potential took the relaxation's first steps, and DFT finished it. No distortion of lower symmetry was looked for, except any that an order of spins or orbitals brings, so the crystal may be unstable against one.", "The hull is built from a list of measured and predicted phases of these elements, in the same method. Most of those were relaxed by a learned potential and then loosely by DFT, which in a few left the potential's cell as it was.", "In our tests the cohesive energies of 22 transition metals missed by 0.4 eV per atom on average, and a compound carries its elements' errors in proportion.", "The states at the Fermi level are averaged over about 0.1 eV.", "A label such as La1 counts that element's sites, in the structure's order.", "The formation energy is relative to double hcp La, fcc Rh and fcc Ag.", "Our list of phases has no other structure of this formula, so none was compared."], "values": {"formation_energy_eV_per_atom": -0.473, "energy_above_hull_meV_per_atom": 7, "cohesive_energy_eV_per_atom": 4.49, "band_gap_eV": 0.0, "states_at_fermi_level_per_eV_per_atom": 0.9, "unenhanced_sommerfeld_coefficient_mJ_per_K2_per_mol_of_atoms": 2.12, "density_g_per_cm3": 7.14, "volume_Å3_per_atom": 29.19, "magnetic_order": "none", "dimensions_of_bonding": 3, "is_polar": false, "nearest_neighbours_Å": {"La–Rh": 2.56, "La–Ag": 3.27}, "neighbours": {"La1": "3 Rh (1 at 2.79 and 2 at 3.08 Å), 2 Ag at 3.27 and 3.29 Å and 9 La at 3.54 to 4.05 Å", "La2": "2 Rh at 3.00 Å (111° apart), 3 Ag (2 at 3.30 and 1 at 3.40 Å) and 9 La at 3.47 to 4.17 Å [1 more Rh at 3.80 Å]", "La3": "1 Rh at 2.56 Å, 4 Ag (2 at 3.42 and 2 at 3.51 Å) and 5 La (2 at 3.77, 1 at 3.81 and 2 at 4.00 Å)", "Rh": "6 La at 2.56 to 3.08 Å and 1 Ag at 3.61 Å", "Ag": "9 La at 3.27 to 3.51 Å and 1 Rh at 3.61 Å"}, "lowest_mixture_of_other_formulas": [{"formula": "La7Rh3", "space_group": "P6_3mc", "share_of_atoms": 0.5, "formation_energy_eV_per_atom": -0.572, "structure_is_from": "the Materials Project"}, {"formula": "LaAg", "space_group": "Pnma", "share_of_atoms": 0.3, "formation_energy_eV_per_atom": -0.268, "structure_is_by_analogy": true}, {"formula": "La2RhAg", "space_group": "P2_1/m", "share_of_atoms": 0.2, "formation_energy_eV_per_atom": -0.565, "structure_is_by_analogy": true}], "energy_above_that_mixture_meV_per_atom": 7}, "structure": {"cell": {"a": 8.254, "b": 4.926, "c": 14.358}, "sites": [["La", "4c", 0.0092, 0.25, 0.1117], ["La", "4c", 0.1449, 0.25, 0.518], ["La", "4c", 0.3302, 0.25, 0.7882], ["Rh", "4c", 0.189, 0.25, 0.9471], ["Ag", "4c", 0.3922, 0.25, 0.1695]], "relaxed_in": "r²SCAN", "before_relaxation": {"source": "a guess, made by putting other elements into another crystal's structure, and relaxing or resizing it with learned potentials", "space_group": "Pnma", "cell": {"a": 8.305, "b": 4.628, "c": 14.97}, "sites": [["La", "4c", 0.0111, 0.25, 0.1118], ["La", "4c", 0.1497, 0.25, 0.5204], ["La", "4c", 0.3274, 0.25, 0.7898], ["Rh", "4c", 0.1855, 0.25, 0.9467], ["Ag", "4c", 0.3963, 0.25, 0.1726]]}}, "notes_on_the_results": {"notes": ["No lower state came from starting with parallel or opposed spins."]}, "run_times": {"relaxation_and_ground_state": ["The learned potential PET-MAD, first guess at the structure, which DFT may not use (20 atoms): 14 s on 4 vCPUs (AMD EPYC).", "r²SCAN single point, 2 runs (20 atoms): 63 s (60 k-points, light settings) and 1.9 min (16 k-points, spin-polarised) on 4 vCPUs (Intel Xeon).", "r²SCAN single point, 21 runs (20 atoms): from 20 s to 1.7 min (both of those: 60 k-points, spin-polarised, light settings) on 16 vCPUs (Intel Xeon), summing to 18 min.", "r²SCAN relaxation, 2 runs (20 atoms, 72 k-points): 17 s (2 steps) and 76 s (7 steps) on 16 vCPUs (Intel Xeon).", "r²SCAN single point with band energies (20 atoms, 96 k-points, bands at 98 k-points): 99 s on 16 vCPUs (Intel Xeon).", "Together these used 5.9 vCPU-hours."]}}